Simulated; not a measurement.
{"material": "amorphous Al₇₈La₁₂Sr₁₀ oxide", "nominal_atomic_percent": {"Al": 31.84, "La": 4.9, "O": 59.18, "Sr": 4.08}, "how_its_cells_were_made": "The learned potential PET-MAD-S 1.6 cooled 6 melts of about 100 atoms (starting temperature 3400 to 3800 K) at 74 to 83 K/ps, with its pressure corrected to DFT's, to 45% of their starting temperature, and then to 300 K in a few ps. VASP, in r²SCAN+rVV10 without spin, then relaxed each glass's atoms and volume at 0 K. Springs kept the hot anions from pairing. So fast a quench leaves more disorder than a real glass has, and the composition may really crystallise or unmix.", "cell": "Number 1 of 6. One cell's values scatter about the glass's.", "atoms_in_the_cell": {"Al": 31, "La": 5, "O": 58, "Sr": 4}, "structure": {"method": "A learned potential's quench, last relaxed in r²SCAN+rVV10 by our DFT code.", "cubic_cell_side_angstrom": 10.793, "positions_angstrom": {"Al": [[5.26, 4.86, 2.86], [0.19, 5.71, 3.38], [0.74, 1.73, 6.43], [7.12, 6.39, 0.94], [8.15, 8.54, 3.91], [1.83, 3.07, 3.85], [2.87, 6.08, 4.41], [1.64, 0.54, 1.81], [3.95, 6.67, 1.69], [1.48, 5.99, 7.49], [3.44, 3.84, 8.36], [7.68, 3.74, 2.62], [8.08, 1.64, 0.41], [7.53, 2.64, 5.41], [3.34, 0.01, 7.04], [9.54, 4.78, 0.8], [8.01, 5.46, 5.05], [10.4, 10.78, 10.26], [9.58, 2.81, 8.97], [8.33, 9.22, 8.76], [6.69, 7.4, 6.52], [4.01, 2.22, 5.71], [6.52, 3.81, 9.8], [5.26, 4.6, 5.85], [2.55, 0.97, 9.66], [10.22, 4.05, 5.88], [7.0, 9.52, 1.68], [9.1, 10.79, 6.19], [1.53, 8.29, 2.61], [3.63, 7.94, 6.78], [9.67, 8.06, 0.8]], "La": [[8.89, 5.79, 8.6], [5.24, 8.84, 10.0], [1.74, 8.35, 9.77], [6.2, 1.35, 8.09], [9.7, 0.83, 3.15]], "O": [[8.93, 8.51, 2.33], [5.68, 6.44, 2.01], [1.11, 10.77, 9.35], [7.89, 1.22, 6.37], [8.2, 5.34, 1.89], [8.45, 4.0, 6.1], [7.18, 8.13, 0.49], [6.87, 5.44, 10.26], [9.54, 9.21, 10.15], [7.96, 7.27, 5.18], [5.1, 3.58, 8.85], [8.79, 3.0, 1.31], [2.56, 6.63, 6.11], [5.82, 2.91, 5.73], [0.05, 0.17, 1.14], [4.74, 0.61, 6.15], [3.65, 4.95, 1.85], [2.44, 1.47, 6.64], [3.47, 7.68, 0.41], [6.85, 4.73, 4.0], [1.7, 4.87, 3.94], [6.03, 3.52, 2.03], [9.28, 1.31, 9.89], [2.0, 9.97, 2.88], [3.74, 3.84, 6.59], [10.74, 0.41, 5.68], [3.68, 7.95, 8.48], [6.49, 5.65, 6.53], [4.44, 5.31, 4.44], [2.73, 9.38, 6.27], [6.62, 9.15, 3.37], [3.1, 7.39, 3.15], [7.94, 3.47, 8.73], [0.57, 2.92, 5.12], [5.36, 10.04, 1.18], [3.43, 2.39, 4.08], [2.44, 5.24, 8.73], [9.71, 5.17, 4.45], [0.0, 5.24, 6.98], [0.64, 7.42, 8.08], [0.65, 8.08, 1.1], [5.2, 8.14, 6.05], [2.53, 2.64, 9.27], [9.37, 6.51, 10.77], [0.59, 7.38, 3.8], [1.15, 2.05, 2.6], [8.15, 2.42, 3.8], [7.93, 0.29, 1.5], [6.95, 10.25, 9.04], [8.93, 9.85, 4.72], [3.83, 0.09, 8.75], [10.44, 2.59, 7.48], [0.16, 5.06, 1.78], [2.81, 0.9, 0.59], [7.54, 7.76, 8.05], [10.19, 4.11, 10.01], [6.55, 2.14, 10.5], [9.38, 9.75, 7.51]], "Sr": [[1.85, 4.18, 0.29], [4.41, 9.57, 4.05], [4.91, 1.56, 1.53], [0.35, 8.66, 5.95]]}}, "density": {"method": "The volume that VASP's r²SCAN+rVV10 gave after the learned potential's quench.", "known_error": "It was 4% from the measured density (root mean square) in 45 oxide glasses and dense films.", "g_per_cm3": 3.71}, "thermal_conductivity": {"method": "Calculated by the harmonic theory of Allen and Feldman, in r²SCAN+rVV10 without spin, by our plane-wave PAW DFT code. That relaxed the cell's atoms again at its volume, to 0.003 eV/Å, and found its force constants by perturbation theory, at 500 eV and Γ. They were interpolated to 4×4×4 wavevectors, with the long-ranged forces of the Born charges. A mode's diffusivity sums its couplings to the others by the heat flux, and we gave that sum's delta function a Gaussian's standard deviation of 1.3 meV, which is four spacings of the lower half of the modes. The modes have Bose–Einstein statistics, and the structure is frozen at every temperature. Anharmonicity, the long free paths of sound waves, any electrons' heat and a film's interfaces are left out.", "known_error": "It usually reads low, and it failed its check on films. For about 55 bulk oxide glasses at room temperature, it gave a median 0.8 of the measured value, and 0.65 to 1.1 for eight in ten. About a quarter of those were measured as diffusivities, which we multiplied by our own heat capacities. For 19 oxide and nitride films the median was 0.8 too, but that range was 0.5 to 1.6, and it predicted the changes between one laboratory's films no better than assuming none. In–Zn and In–Ga–Zn oxides read 0.45 to 0.75, and no oxide of Hf or Zr could be checked. Other temperatures are nearly unchecked, and the cold values can be much lower still, as Si₃N₄'s was at 100 K.", "cautions": ["Some of these results are doubtful; see the notes after them."], "at_300_k_w_per_m_k": 1.01, "along_x_y_and_z_at_300_k_w_per_m_k": [0.96, 1.1, 0.986], "by_temperature_w_per_m_k": {"100 K": 0.461, "150 K": 0.672, "200 K": 0.825, "250 K": 0.935, "300 K": 1.01, "400 K": 1.12, "500 K": 1.18, "600 K": 1.21}, "notes_on_the_results": {"cautions": ["In this cell, some interpolated modes away from Γ are imaginary, and are left out."]}}, "dielectric_response": {"method": "Perturbation theory in r²SCAN+rVV10 by our DFT code, on a shifted 2×2×2 mesh, with the ions' part from the harmonic modes at Γ. One soft mode can dominate that part in a cell.", "known_error": "These weren't themselves checked against measurements. In 356 oxide cells both constants were a median 2% above those of a method in VASP, whose static constant erred by about 25% against measured oxides. That one was 1.6 to 1.8 times too high for five of nine films with much La or Zr, and only 0.4 to 0.6 of the four highest measured constants, those of Nb₂O₅, SrTa₂O₆, LaLuO₃ and a bismuth borate.", "electronic_dielectric_constant": 2.96, "static_dielectric_constant": 13.8, "mean_born_charges_e": {"Al": 2.65, "La": 3.88, "O": -1.92, "Sr": 2.5}}, "run_times": ["r²SCAN+rVV10 relaxation, perturbation theory with a field and Allen–Feldman sums in our DFT code (98 atoms): 437 s on 16 vCPUs (AMD EPYC)."]}